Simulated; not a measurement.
{"material": "amorphous Hf₂Si₂O₅N₂", "defect": "O vacancy", "method": "These results are calculated by density functional theory, in the hybrid HSE06 unless a key names another functional. The film is modelled by 6 periodic cells, with no surface, which were chosen from 12 for a low energy, a wide gap and few dangling bonds. First the learned potential PET-MAD-S 1.6 quenched them from the melt at about 70 K/ps, with springs to keep hot anions from pairing. r²SCAN then aged each by keeping whichever of over 100 local disturbances lowered it, and r²SCAN+rVV10 relaxed it to zero stress. Plain r²SCAN then relaxed its atoms once more. Each site is a random O atom of a cell. The film only relaxes about the defect, and isn't melted or annealed with it. The search can move the defect by a bond or more, and to another place at each charge. Our plane-wave PAW DFT code relaxed each charge at fixed volume and spin, first in r²SCAN (500 eV) from distorted starts and from the neighbouring charges' structures, and then in HSE06 (450 eV) from the best of those, at Γ. Spin–orbit coupling and zero-point motion are left out. Charged cells have Kumagai and Oba's correction, and vertical levels that of Gake et al., both in our own code, with the film's dielectric constants from perturbation theory in r²SCAN, at Γ in one to three of its cells.", "known_error": "In our tests, mostly on vacancies, H and main-group guests in oxides and nitrides, a site's thermodynamic level in HSE06 moved by 0.05 eV in VASP at the same structures (root mean square), by 0.2 in a cell four times as large, and by 0.2 with 60% more starts, which moved a mean of six sites by 0.1. Most hardly moved, and a few by 1 eV or more. Those starts moved HSE06's vertical levels by 0.4 eV, and formation energies in both HSE06 and r²SCAN by 0.2, apart from two sites in Si₃N₄. Where we compared them, HSE06's gaps of such cells lay from about 1.5 eV under measured ones (SiO₂ and AlN) to about 1 over (Nb₂O₅), so whether a level near an edge is in a real film's gap isn't settled.", "check_against_measurements": "We found no measured level of an identified defect in an amorphous nitride. In HSE06, eleven vertical levels in amorphous oxides were 0.9 eV from measured absorption, photoemission and detrapping energies (root mean square), which misses our bar of 0.6, though an absorption also has the attraction that these leave out. The error in a change was 1.2 eV, against 2.1 for predicting none. HSE06's thermodynamic levels in two silicate glasses failed against redox potentials in melts: under 80% of pairs were in order, and changes were worse than predicting none. A melt compensates each charge and these cells don't, and the errors follow the defect's charge, by about 1 eV for each unit.", "definitions": "A level is the Fermi level at which two relaxed charges are equal in energy, whatever barrier lies between them. A vertical level keeps the atoms of its first charge, and has no attraction between electron and hole. Each method's edges are its own highest filled and lowest empty levels of the same cell with nothing added. They can be tail states, and they and the film's own traps can lie on the miscoordinated atoms that a fast quench leaves. U is the level at which a charge gains an electron less that at which it loses one. It is given only at sites where every carrier is on or beside the defect, so its mean needn't be the difference of the mean levels. A carrier counts as spread if under about half of it lies in a sphere of 15 atoms' volume. So small a cell can't hold a shallow, hydrogen-like state. A state with no unpaired electron is spin-restricted. Each method has its own state of each charge, which is the lowest that it found, except that one with a spread carrier has to be 0.7 eV lower to count, and one with a carrier trapped elsewhere 0.5 eV. Charges that weren't tried can be lower, as the film itself can trap further carriers. A bond is any contact within 0.45 Å of the covalent radii's sum that no third atom bridges at over 80°. Formation energies have the Fermi level at the method's own valence edge, and exchange atoms with O₂ molecules. They leave out what the glass itself gained, where undoing the defect shows a gain. That as first relaxed is of the vacancy where it was made, with no search. An atom's spin or share is that in its Voronoi cell.", "charges_tried": ["+2", "+1", "0", "−1", "−2"], "site": "1 of 6", "place_angstrom": [3.98, 4.35, 7.9], "bonds_of_the_O_that_was_there_in_r2scan": "Si at 1.66, Hf at 2.00, Hf at 2.22 Å", "the_host_cells_atoms_by_number_of_bonds_in_r2scan": {"Hf": {"5": 2, "6": 12, "7": 4, "8": 2}, "N": {"3": 13, "4": 7}, "O": {"2": 14, "3": 32, "4": 4}, "Si": {"4": 19, "5": 1}}, "structure_before_relaxing_made_from_the_r2scan_host": {"lattice_angstrom": [[10.863, -0.011, -0.057], [-0.015, 11.334, -0.1], [-0.055, -0.101, 10.907]], "positions_angstrom": {"Hf1": [5.56, 5.99, 1.09], "Hf2": [10.49, 3.2, 0.88], "Hf3": [9.52, 10.22, 4.13], "Hf4": [1.74, 9.05, 3.22], "Hf5": [0.62, 1.36, 3.34], "Hf6": [0.44, 8.53, 8.6], "Hf7": [5.23, 2.88, 7.37], "Hf8": [8.93, 10.75, 7.78], "Hf9": [5.59, 2.89, 0.11], "Hf10": [8.07, 7.49, 9.51], "Hf11": [2.62, 6.98, -0.05], "Hf12": [9.38, 11.02, 0.49], "Hf13": [0.85, 6.94, 5.87], "Hf14": [4.26, 0.03, 8.98], "Hf15": [10.67, 5.39, 9.51], "Hf16": [6.47, 11.1, 5.69], "Hf17": [3.27, 2.99, 2.27], "Hf18": [4.59, 8.29, 8.82], "Hf19": [2.56, 3.46, 9.36], "Hf20": [7.2, 9.18, 2.26], "N21": [7.0, 2.75, 9.11], "N22": [5.1, 4.14, 2.03], "N23": [2.23, 5.58, 9.17], "N24": [4.67, 9.85, 10.13], "N25": [9.68, 6.85, 2.06], "N26": [2.04, 5.26, 6.29], "N27": [10.22, 7.36, 10.27], "N28": [6.91, 11.38, 7.78], "N29": [9.02, 3.53, 5.25], "N30": [5.99, 0.71, 10.44], "N31": [1.25, 2.93, 7.61], "N32": [9.37, 4.76, 0.18], "N33": [6.93, 4.03, 6.92], "N34": [4.03, 9.88, 7.51], "N35": [10.29, 5.86, 4.64], "N36": [5.71, 10.43, 1.79], "N37": [9.92, 0.91, 4.51], "N38": [3.99, 7.01, 7.16], "N39": [10.77, 8.49, 4.27], "N40": [1.44, 8.73, 6.78], "O41": [5.97, 8.06, 5.44], "O42": [4.52, 6.98, 10.51], "O43": [7.49, 5.12, 2.25], "O44": [2.63, 1.54, 3.88], "O45": [8.59, 0.45, 9.8], "O46": [7.48, 9.78, 0.13], "O47": [4.36, 6.35, 4.48], "O48": [6.58, 3.48, 4.19], "O49": [6.21, 7.43, 2.85], "O50": [7.31, 10.29, 3.91], "O51": [8.21, 5.63, 8.79], "O52": [10.8, 1.52, 9.41], "O53": [7.52, 6.92, 0.5], "O54": [7.28, 5.79, 4.95], "O55": [7.12, 2.6, 1.53], "O56": [4.32, 2.18, 9.01], "O57": [5.87, 4.69, 10.51], "O58": [2.36, 0.46, 9.53], "O59": [0.76, 3.68, 10.27], "O60": [2.21, 8.35, 9.6], "O61": [2.5, 11.21, 5.72], "O62": [3.27, 2.7, 5.91], "O63": [0.99, 5.91, 0.66], "O64": [4.84, 1.06, 6.47], "O65": [6.5, 8.06, 8.6], "O66": [8.31, 7.91, 4.08], "O67": [3.19, 10.23, 2.58], "O68": [10.83, 6.69, 7.71], "O69": [9.93, 1.3, 1.49], "O70": [3.46, 3.32, 0.24], "O71": [1.38, 2.49, 1.76], "O72": [0.21, 10.65, 8.16], "O73": [9.12, 9.87, 2.11], "O74": [4.37, 1.33, 1.89], "O75": [9.16, 8.94, 8.51], "O76": [7.44, 1.4, 5.53], "O77": [3.6, 6.52, 1.88], "O78": [3.47, 8.83, 5.09], "O79": [0.75, 3.29, 4.92], "O80": [4.76, 11.59, 4.2], "O81": [8.56, 10.22, 5.97], "O82": [10.22, 3.71, 2.81], "O83": [2.68, 4.52, 3.42], "O84": [9.56, 3.7, 8.35], "O85": [0.22, 10.55, 10.66], "O86": [1.2, 8.28, 1.44], "O87": [1.98, 7.05, 3.89], "O88": [0.59, 10.74, 3.11], "O89": [9.6, 1.49, 7.09], "Si90": [9.81, 7.2, 3.74], "Si91": [3.15, 6.04, 3.4], "Si92": [1.84, 3.57, 6.14], "Si93": [4.4, 7.53, 5.61], "Si94": [0.8, 0.15, 9.53], "Si95": [2.78, 9.71, 6.39], "Si96": [9.0, 1.84, 5.51], "Si97": [4.45, 11.24, 2.57], "Si98": [10.89, 7.21, 0.93], "Si99": [6.84, 7.2, 4.36], "Si100": [6.62, 3.7, 2.58], "Si101": [10.59, 2.44, 8.05], "Si102": [8.58, 5.79, 1.21], "Si103": [3.05, 5.69, 7.61], "Si104": [5.96, 10.59, 0.13], "Si105": [7.14, 1.05, 9.25], "Si106": [7.87, 4.06, 8.36], "Si107": [10.3, 4.21, 4.35], "Si108": [3.53, 1.07, 5.26], "Si109": [7.45, 4.24, 5.35]}}, "gap_in_hse06_ev": 4.63, "gap_in_r2scan_ev": 3.72, "levels": [{"charges": "+2/+1", "above_valence_edge_in_hse06_ev": 2.9, "below_conduction_edge_in_hse06_ev": 1.74, "above_valence_edge_in_r2scan_ev": 2.16}, {"charges": "+1/0", "above_valence_edge_in_hse06_ev": 1.68, "below_conduction_edge_in_hse06_ev": 2.95, "above_valence_edge_in_r2scan_ev": 1.17}, {"charges": "0/−1", "above_valence_edge_in_hse06_ev": 3.79, "below_conduction_edge_in_hse06_ev": 0.84, "above_valence_edge_in_r2scan_ev": 3.14}, {"charges": "−1/−2", "above_valence_edge_in_hse06_ev": 4.4, "below_conduction_edge_in_hse06_ev": 0.23, "above_valence_edge_in_r2scan_ev": 3.78}, {"charges": "+2/0", "above_valence_edge_in_hse06_ev": 2.29, "below_conduction_edge_in_hse06_ev": 2.34, "above_valence_edge_in_r2scan_ev": 1.66}], "vertical_levels": [{"from_charge": "+1", "to_charge": "+2", "above_valence_edge_in_hse06_ev": 0.09, "below_conduction_edge_in_hse06_ev": 4.55}, {"from_charge": "+1", "to_charge": "0", "above_valence_edge_in_hse06_ev": 2.95, "below_conduction_edge_in_hse06_ev": 1.69}, {"from_charge": "0", "to_charge": "+1", "above_valence_edge_in_hse06_ev": 0.47, "below_conduction_edge_in_hse06_ev": 4.16}, {"from_charge": "0", "to_charge": "−1", "above_valence_edge_in_hse06_ev": 4.58, "below_conduction_edge_in_hse06_ev": 0.06}, {"from_charge": "−1", "to_charge": "0", "above_valence_edge_in_hse06_ev": 2.91, "below_conduction_edge_in_hse06_ev": 1.73}, {"from_charge": "−1", "to_charge": "−2", "above_valence_edge_in_hse06_ev": 5.11, "below_conduction_edge_in_hse06_ev": -0.47, "notes_on_hse06": ["Here it lies within the conduction band."]}, {"from_charge": "−2", "to_charge": "−1", "above_valence_edge_in_hse06_ev": 3.57, "below_conduction_edge_in_hse06_ev": 1.07}], "u_by_charge_in_hse06_ev": {"+1": -1.21, "0": 2.11, "−1": 0.61}, "neutral_formation_energy_as_first_relaxed_in_hse06_ev": 5.49, "neutral_formation_energy_as_first_relaxed_in_r2scan_ev": 5.58, "states_in_hse06": [{"charge": "+2", "unpaired_electrons": 0, "lowest_of_the_charges_tried_at_fermi_levels": "below 2.29 eV", "formation_energy_in_hse06_ev": 0.9, "formation_energy_in_r2scan_ev": 2.25, "correction_included_in_hse06_ev": 0.2, "unpaired_electrons_tried_in_either_method": [0], "starts": {"HSE06": 1, "r²SCAN": 10}, "largest_force_ev_per_angstrom": 0.02, "relaxed_positions_of_atoms_that_moved_over_0.15_angstrom": {"Hf7": [5.96, 2.3, 7.36], "Hf9": [5.68, 2.92, 0.24], "Hf10": [8.01, 7.64, 9.61], "Hf11": [2.87, 6.48, -0.26], "Hf12": [9.56, 10.87, 0.49], "Hf14": [4.35, 0.06, 8.82], "Hf15": [10.45, 5.4, 9.61], "Hf16": [6.41, 10.97, 5.55], "Hf19": [2.54, 3.07, 9.35], "N21": [7.2, 2.74, 9.23], "N23": [2.98, 5.08, 9.0], "N27": [10.09, 7.47, 10.31], "N28": [6.76, 11.65, 7.86], "N30": [6.05, 0.75, 10.58], "O42": [4.69, 7.06, 10.59], "O45": [8.64, 0.28, 9.83], "O48": [6.53, 3.6, 4.31], "O51": [8.26, 5.7, 8.93], "O54": [7.28, 5.9, 5.1], "O55": [7.18, 2.63, 1.68], "O56": [4.42, 2.31, 8.69], "O58": [2.37, 0.7, 9.35], "O60": [2.28, 7.91, 9.55], "O63": [1.02, 6.09, 0.47], "O64": [4.78, 0.85, 6.43], "O68": [10.98, 6.61, 7.82], "O70": [3.52, 3.16, 0.23], "O76": [7.29, 1.46, 5.65], "O77": [3.58, 6.38, 1.8], "O81": [8.4, 10.27, 6.0], "O85": [0.39, 10.54, 10.52], "O86": [1.02, 8.47, 1.52], "Si103": [3.13, 5.69, 7.47], "Si105": [7.24, 1.05, 9.45], "Si106": [7.89, 4.14, 8.48]}}, {"charge": "+1", "unpaired_electrons": 1, "carriers": "on or beside the defect", "formation_energy_in_hse06_ev": 3.8, "formation_energy_in_r2scan_ev": 4.41, "correction_included_in_hse06_ev": 0.03, "shortest_new_or_shortened_unbridged_contacts_between_the_films_cations": ["Hf7–Si103 at 3.14 Å"], "atoms_with_most_spin": [{"atom": "Hf7", "spin": 0.32, "from_where_the_vacancy_was_made_angstrom": 2.0, "bonds": "O at 1.92, O at 2.06, N at 2.10, O at 2.20, Si at 3.14 Å"}, {"atom": "Si103", "spin": 0.32, "from_where_the_vacancy_was_made_angstrom": 1.4, "bonds": "N at 1.67, N at 1.70, N at 1.71, Hf at 3.14 Å"}], "unpaired_electrons_tried_in_either_method": [1], "starts": {"HSE06": 1, "r²SCAN": 19}, "largest_force_ev_per_angstrom": 0.035, "relaxed_positions_of_atoms_that_moved_over_0.15_angstrom": {"Hf7": [5.09, 2.95, 7.04], "Hf9": [5.76, 2.95, 0.22], "Hf10": [7.99, 7.62, 9.62], "Hf11": [2.83, 6.56, -0.24], "Hf14": [4.43, 0.1, 8.79], "Hf15": [10.4, 5.4, 9.61], "Hf19": [2.43, 3.11, 9.45], "N21": [7.22, 2.79, 9.4], "N23": [2.88, 5.12, 9.07], "N24": [4.68, 9.95, 10.01], "N27": [10.09, 7.45, 10.33], "O42": [4.67, 7.1, 10.61], "O48": [6.48, 3.6, 4.36], "O53": [7.55, 6.99, 0.65], "O54": [7.32, 5.87, 5.1], "O55": [7.18, 2.64, 1.73], "O56": [4.33, 2.39, 8.7], "O58": [2.4, 0.68, 9.35], "O60": [2.25, 7.98, 9.57], "O63": [1.0, 6.06, 0.48], "O68": [10.95, 6.63, 7.82], "O70": [3.56, 3.14, 0.23], "O85": [0.38, 10.6, 10.59], "O86": [1.07, 8.42, 1.52], "Si100": [6.61, 3.75, 2.73], "Si103": [3.31, 5.5, 7.46], "Si109": [7.46, 4.31, 5.48]}}, {"charge": "0", "unpaired_electrons": 0, "carriers": "on or beside the defect", "lowest_of_the_charges_tried_at_fermi_levels": "above 2.29 eV and below 3.79 eV", "formation_energy_in_hse06_ev": 5.49, "formation_energy_in_r2scan_ev": 5.58, "shortest_new_or_shortened_unbridged_contacts_between_the_films_cations": ["Hf7–Si103 at 2.90 Å"], "unpaired_electrons_tried_in_either_method": [0, 2], "starts": {"HSE06": 1, "r²SCAN": 29}, "largest_force_ev_per_angstrom": 0.05, "relaxed_positions_of_atoms_that_moved_over_0.15_angstrom": {"Hf7": [5.03, 3.05, 7.13], "Hf11": [2.75, 6.79, -0.16], "Hf14": [4.39, 0.1, 8.81], "Hf15": [10.47, 5.39, 9.59], "N21": [7.2, 2.8, 9.36], "N23": [2.72, 5.36, 9.15], "N24": [4.69, 9.93, 10.0], "O42": [4.65, 7.12, 10.6], "O48": [6.51, 3.57, 4.29], "O56": [4.34, 2.37, 8.8], "O58": [2.41, 0.55, 9.34], "O60": [2.23, 8.19, 9.6], "O63": [0.98, 6.0, 0.52], "O70": [3.53, 3.18, 0.22], "Si103": [3.39, 5.4, 7.49]}}, {"charge": "−1", "unpaired_electrons": 1, "carriers": "on or beside the defect", "lowest_of_the_charges_tried_at_fermi_levels": "above 3.79 eV and below 4.40 eV", "formation_energy_in_hse06_ev": 9.28, "formation_energy_in_r2scan_ev": 8.71, "correction_included_in_hse06_ev": 0.23, "shortest_new_or_shortened_unbridged_contacts_between_the_films_cations": ["Hf7–Si103 at 2.75 Å"], "atoms_with_most_spin": [{"atom": "Hf7", "spin": 0.34, "from_where_the_vacancy_was_made_angstrom": 1.7, "bonds": "O at 1.99, N at 2.15, O at 2.16, O at 2.22, Si at 2.75 Å"}, {"atom": "Hf19", "spin": 0.22, "from_where_the_vacancy_was_made_angstrom": 2.2, "bonds": "O at 2.05, N at 2.06, O at 2.13, O at 2.15, N at 2.26, O at 2.77 Å"}, {"atom": "Si103", "spin": 0.12, "from_where_the_vacancy_was_made_angstrom": 1.3, "bonds": "N at 1.74, N at 1.77, N at 1.81, Hf at 2.75 Å"}], "unpaired_electrons_tried_in_either_method": [1], "starts": {"HSE06": 1, "r²SCAN": 17}, "largest_force_ev_per_angstrom": 0.031, "relaxed_positions_of_atoms_that_moved_over_0.15_angstrom": {"Hf7": [4.94, 3.11, 7.13], "Hf11": [2.77, 6.76, -0.2], "Hf12": [9.5, 10.93, 0.46], "Hf14": [4.44, 0.11, 8.8], "Hf15": [10.49, 5.39, 9.59], "N21": [7.29, 2.78, 9.45], "N23": [2.72, 5.38, 9.12], "N24": [4.7, 9.92, 9.98], "N27": [10.11, 7.45, 10.33], "N34": [4.13, 9.88, 7.39], "O42": [4.67, 7.12, 10.58], "O48": [6.5, 3.57, 4.31], "O55": [7.14, 2.62, 1.68], "O56": [4.44, 2.33, 8.89], "O58": [2.42, 0.56, 9.31], "O60": [2.23, 8.19, 9.61], "O63": [1.0, 6.04, 0.53], "O85": [0.36, 10.58, 10.58], "O86": [1.09, 8.4, 1.52], "Si103": [3.41, 5.37, 7.45]}}, {"charge": "−2", "unpaired_electrons": 0, "carriers": "on or beside the defect", "lowest_of_the_charges_tried_at_fermi_levels": "above 4.40 eV", "formation_energy_in_hse06_ev": 13.68, "formation_energy_in_r2scan_ev": 12.49, "correction_included_in_hse06_ev": 0.76, "shortest_new_or_shortened_unbridged_contacts_between_the_films_cations": ["Hf7–Si103 at 2.61 Å"], "unpaired_electrons_tried_in_either_method": [0], "starts": {"HSE06": 1, "r²SCAN": 18}, "largest_force_ev_per_angstrom": 0.018, "relaxed_positions_of_atoms_that_moved_over_0.15_angstrom": {"Hf7": [4.86, 3.14, 7.13], "Hf10": [8.01, 7.59, 9.61], "Hf11": [2.81, 6.69, -0.26], "Hf12": [9.54, 10.91, 0.46], "Hf13": [0.97, 6.86, 5.97], "Hf14": [4.48, 0.12, 8.78], "Hf15": [10.48, 5.4, 9.6], "Hf19": [2.61, 3.27, 9.23], "N21": [7.36, 2.76, 9.5], "N23": [2.8, 5.34, 9.09], "N24": [4.7, 9.92, 9.96], "N27": [10.09, 7.48, 10.34], "N33": [6.92, 3.96, 7.08], "N34": [4.13, 9.89, 7.37], "O42": [4.7, 7.12, 10.57], "O45": [8.64, 0.28, 9.82], "O48": [6.51, 3.57, 4.33], "O51": [8.25, 5.65, 8.94], "O54": [7.28, 5.82, 5.11], "O55": [7.15, 2.6, 1.71], "O56": [4.54, 2.32, 8.93], "O58": [2.43, 0.6, 9.28], "O60": [2.24, 8.15, 9.59], "O62": [3.22, 2.65, 5.75], "O63": [1.01, 6.09, 0.51], "O68": [10.94, 6.67, 7.82], "O70": [3.56, 3.2, 0.21], "O85": [0.41, 10.6, 10.58], "O86": [1.04, 8.46, 1.53], "Si94": [0.89, 0.21, 9.42], "Si103": [3.49, 5.34, 7.4], "Si109": [7.43, 4.25, 5.51]}}]}